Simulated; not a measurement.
{"formula": "Zr2PdZn3", "space_group": "Fmmm", "property": "relaxed structure and formation energy", "method": {"name": "r²SCAN", "program": "dft", "known_error": "On alloys and other crystals with few anions or none in our tests, it missed measured formation enthalpies by 0.05 eV per atom and volumes by 1.5% on average. Its competing phases and elements may have used any of our builds. Put on one zero, their energies agreed within 0.13 meV per atom in nine of ten, but about one magnetic run in fifty ended in another state."}, "notes": ["The hull is built from a list of measured and predicted phases of these elements, in the same method. Most of those were relaxed by a learned potential and then loosely by DFT, which in a few left the potential's cell as it was.", "In our tests the cohesive energies of 22 transition metals missed by 0.4 eV per atom on average, and a compound carries its elements' errors in proportion.", "The states at the Fermi level are averaged over about 0.1 eV.", "A label such as Zr1 counts that element's sites, in the structure's order.", "The formation energy is relative to ω-Zr (lower in r²SCAN than its usual form), fcc Pd (ferromagnetic in r²SCAN, unlike the real metal; the moments lower that metal by about 10 meV per Pd atom) and hcp Zn.", "Our list of phases has no other structure of this formula, so none was compared."], "values": {"formation_energy_eV_per_atom": -0.443, "energy_above_hull_meV_per_atom": 44, "cohesive_energy_eV_per_atom": 3.76, "band_gap_eV": 0.0, "states_at_fermi_level_per_eV_per_atom": 0.51, "unenhanced_sommerfeld_coefficient_mJ_per_K2_per_mol_of_atoms": 1.21, "density_g_per_cm3": 8.05, "volume_Å3_per_atom": 16.68, "magnetic_order": "none", "dimensions_of_bonding": 3, "is_polar": false, "nearest_neighbours_Å": {"Zn–Zn": 2.55, "Pd–Zn": 2.61, "Zr–Zr": 2.83}, "neighbours": {"Zr1": "2 Zr at 2.88 Å, 4 Pd at 2.96 Å and 8 Zn at 2.97 Å", "Zr2": "2 Zr at 2.83 and 2.93 Å, 10 Zn (2 at 2.94, 4 at 2.95 and 4 at 2.96 Å) and 2 Pd at 2.95 Å", "Pd": "5 Zn (1 at 2.61, 2 at 2.62 and 2 at 2.88 Å) and 6 Zr (2 at 2.95 and 4 at 2.96 Å)", "Zn1": "2 Zn at 2.56 Å, 3 Pd (1 at 2.61 and 2 at 2.88 Å) and 6 Zr (2 at 2.94 and 4 at 2.97 Å)", "Zn2": "4 Zn (1 at 2.55, 1 at 2.56 and 2 at 2.88 Å), 1 Pd at 2.62 Å and 6 Zr (2 at 2.95, 2 at 2.96 and 2 at 2.97 Å)"}, "shortest_distances_of_other_pairs_Å": {"Pd–Pd": 3.87}, "lowest_mixture_of_other_formulas": [{"formula": "ZrZn2", "space_group": "Fd-3m", "share_of_atoms": 0.5, "formation_energy_eV_per_atom": -0.374, "structure_is_from": "the Materials Project"}, {"formula": "ZrPdZn", "space_group": "P-62m", "share_of_atoms": 0.5, "formation_energy_eV_per_atom": -0.6, "structure_is_from": "our own calculations"}], "energy_above_that_mixture_meV_per_atom": 44}, "structure": {"cell": {"a": 5.762, "b": 8.966, "c": 15.502}, "sites": [["Zr", "8f", 0.25, 0.25, 0.25], ["Zr", "8g", 0.2454, 0, 0], ["Pd", "8i", 0, 0, 0.1666], ["Zn", "8i", 0, 0, 0.3353], ["Zn", "16m", 0, 0.2474, 0.4178]], "relaxed_in": "r²SCAN", "before_relaxation": {"source": "a calculated one from the Alexandria database", "space_group": "Fmmm", "cell": {"a": 5.767, "b": 9.072, "c": 15.669}, "sites": [["Zr", "8f", 0.25, 0.25, 0.25], ["Zr", "8g", 0.2463, 0, 0], ["Pd", "8i", 0, 0, 0.1668], ["Zn", "8i", 0, 0, 0.3352], ["Zn", "16m", 0, 0.2479, 0.4178]]}}, "notes_on_the_results": {"notes": ["DFT reaches this structure both by itself and after a learned potential has taken the relaxation's first steps. No distortion of lower symmetry was looked for, except any that an order of spins or orbitals brings, so the crystal may be unstable against one.", "No lower state came from starting with parallel or opposed spins."]}, "run_times": {"relaxation_and_ground_state": ["The learned potential PET-MAD, first guess at the structure, which DFT may not use (12 atoms): 11 s on 4 vCPUs (Intel Xeon).", "r²SCAN single point, 8 runs (12 atoms): from 13 s (189 k-points, light settings) to 26 s (189 k-points, spin-polarised, light settings) on 4 vCPUs (AMD EPYC), summing to 2.5 min.", "r²SCAN single point, 5 runs: from 12 s (12 atoms, 504 k-points) to 49 s (24 atoms, 96 k-points, spin-polarised, light settings) on 16 vCPUs (AMD EPYC), summing to 1.8 min.", "r²SCAN relaxation, 5 runs (12 atoms): from 9 s (75 k-points, spin-polarised, 4 steps) to 48 s (180 k-points, spin-polarised, 11 steps) on 16 vCPUs (AMD EPYC), summing to 2.1 min.", "r²SCAN single point with band energies (12 atoms, 240 k-points, bands at 188 k-points): 14 s on 16 vCPUs (AMD EPYC).", "Together these used 77 vCPU-minutes."]}}